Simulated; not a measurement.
{"formula": "Mg4TiPd5", "space_group": "P4/mmm", "property": "Bader charges", "method": {"name": "r²SCAN, with Bader's analysis of the density", "program": "our DFT code", "known_error": "In our tests on over 100 crystals, our DFT code's and VASP's mean charges of an element differed by 0.01 e in the median, and by about 0.3 e at most, in perchlorates, where our DFT code's match a calculation with all the electrons."}, "notes": ["Sites are numbered by element in the order of the structure's list, and are given only where an element's atoms differ by 0.05 e or more.", "A Bader charge is not an oxidation state: in a salt it's usually smaller, and in an alloy it also counts how the atoms share the space.", "Our own script averages the atoms' charges, and gives any maximum of the density on a bond between two like atoms of a non-metal or metalloid to those atoms.", "Electrons between the atoms, as in an electride, count as an atom's unless the density has a maximum there.", "The remaining notes are on the crystal's structure and ground state.", "r²SCAN can give a metal moments that are too large, or that the real one lacks, and can choose the wrong order."], "caution": "The crystal's structure or ground state is in some doubt; see the notes after the results.", "values": {"mean_charges_e": {"Mg": 1.58, "Ti": 1.4, "Pd": -1.54}, "charges_of_unlike_sites_e": {"Pd1": -1.58, "Pd2": -1.46, "Pd3": -1.6}, "mean_basin_volumes_Å3": {"Mg": 5.6, "Ti": 10.4, "Pd": 24.8}}, "structure": {"cell": {"a": 3.017, "c": 17.224}, "sites": [["Mg", "2g", 0, 0, 0.2017], ["Mg", "2g", 0, 0, 0.4006], ["Ti", "1a", 0, 0, 0], ["Pd", "1d", 0.5, 0.5, 0.5], ["Pd", "2h", 0.5, 0.5, 0.0985], ["Pd", "2h", 0.5, 0.5, 0.3014]], "relaxed_in": "r²SCAN", "starting_structure": "a calculated one from the Alexandria database"}, "ground_state": {"method": "r²SCAN", "program": "our DFT code", "energy_above_hull_meV_per_atom": 4, "magnetic_order": "antiferromagnetic", "kind_of_order_is_decided_in_this_method": false}, "notes_on_the_results": {"notes": ["The remaining notes are on the crystal's structure and ground state.", "The magnetic order is undecided, since the lowest states are too close to rank with confidence."]}, "run_times": {"this_property": ["Our DFT code, r²SCAN single point with Bader charges (20 atoms, 256 k-points, spin-polarised): 36 s on 16 vCPUs (AMD EPYC)."]}}